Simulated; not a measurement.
{"formula": "Mg4P6ON12", "space_group": "I-43m", "property": "band gap under pressure", "method": {"name": "r²SCAN, from cells of slightly less and more volume with the shape and atoms relaxed, at 0 K", "program": "dft", "known_error": "In our tests of r²SCAN on nine mostly stiff crystals without moments, the gap's dE/d ln V was on average 1.0 eV from the measured one and its dE/dP 7 meV per GPa, though a soft crystal's error per GPa can be many times that."}, "notes": ["The remaining notes are on the crystal's structure and ground state.", "The gap in r²SCAN is typically 20 to 30% too narrow, by our tests."], "structure": {"cell": {"a": 8.091}, "sites": [["Mg", "8c", 0.1487, 0.1487, 0.1487], ["P", "12d", 0.25, 0.5, 0], ["O", "2a", 0, 0, 0], ["N", "24g", 0.139, 0.139, 0.4056]], "relaxed_in": "r²SCAN", "starting_structure": "a guess, made by putting other elements into another crystal's structure, and relaxing or resizing it with learned potentials"}, "values": {"gap_slope_with_pressure_meV_per_GPa": 32.7, "gap_slope_with_log_volume_eV": -5.07, "least_direct_gap_slope_with_log_volume_eV": -5.5, "hydrostatic_bulk_modulus_GPa": 155}, "ground_state": {"method": "r²SCAN", "program": "dft", "energy_above_hull_meV_per_atom": 0, "band_gap_eV": 4.39, "magnetic_order": "none"}, "notes_on_the_results": {"notes": ["With 2% less and more volume (steps of 0.02 in ln V), and the shape and atoms relaxed, the pressure changes by +3.23 and −2.97 GPa, which is a bulk modulus of 155 GPa.", "The r²SCAN gap changes by +102 meV when squeezed and by −101 meV when stretched, so dE/d ln V is −5.07 eV and dE/dP is 32.7 meV per GPa.", "The least direct gap changes by +110 meV when squeezed and by −110 meV when stretched, so its dE/d ln V is −5.50 eV and its dE/dP is 35.5 meV per GPa."]}, "run_times": {"this_property": ["r²SCAN relaxation in a fixed cell, 3 runs (23 atoms, 6×6×6 k-mesh): from 11 s (2 steps) to 18 s (4 steps) on 16 vCPUs (AMD EPYC), summing to 45 s.", "r²SCAN single point with band energies, 3 runs (23 atoms, 32 k-points): from 10 s (bands at 8 k-points) to 13 s (bands at 22 k-points) on 4 vCPUs (AMD EPYC), summing to 34 s.", "Together these used 14 vCPU-minutes."]}}